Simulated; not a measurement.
{"formula": "Li3CuAt4", "space_group": "I-42m", "property": "effective masses", "method": {"name": "r²SCAN+rVV10 without spin–orbit coupling or phonons, as the bare bands' conductivity masses, averaged over each edge's carriers at 300 K", "program": "The DFT code and BoltzTraP2 26.3.1", "known_error": "Without spin–orbit coupling, masses in compounds of Tl, Pb, Bi, Po or At can be far off, and in our tests on two lead chalcogenides were about four times the measured ones or more."}, "notes": ["A carrier's mass is the harmonic mean over directions.", "The distance to the next band is the least at one k-point, among the states within 0.1 eV of the edge.", "Spin–orbit coupling on its heavy atoms can change the masses markedly.", "Spin–orbit coupling splits a degenerate valence top, and can make the holes' density-of-states mass lighter.", "The remaining notes are on the crystal's structure and ground state.", "Nearly all the compounds of At from which the hull is built are copies of like elements' compounds, so a missing competing phase is likelier than usual.", "Spin–orbit coupling, left out unless a result names it, is strong in At. In our r²SCAN tests it raised four astatides' formation energies by 0.2 eV per At atom, lowered KAtF₄'s by as much, and narrowed the astatides' gaps by up to 0.9 eV.", "The gap in r²SCAN+rVV10 is typically 20 to 30% too narrow, by our tests.", "With spin–orbit coupling a gap in r²SCAN+rVV10 is usually too narrow, so it needn't be nearer the real one than the gap without."], "values": {"electron_mass_mₑ": 0.23, "electron_density_of_states_mass_mₑ": 0.22, "effective_density_of_conduction_states_at_300_K_per_cm3": 2.7e+18, "conduction_bottom_at": "Γ", "distance_to_the_next_conduction_band_eV": 0.95, "hole_mass_mₑ": 2.3, "hole_masses_by_direction_mₑ": {"in the ab plane": 2.2, "along c": 2.5}, "hole_density_of_states_mass_mₑ": 5.9, "effective_density_of_valence_states_at_300_K_per_cm3": 3.6e+20, "valence_top_at": "Γ", "distance_to_the_next_valence_band_eV": 0.0}, "structure": {"cell": {"a": 6.472, "c": 12.896}, "sites": [["Li", "2a", 0, 0, 0], ["Li", "4d", 0, 0.5, 0.25], ["Cu", "2b", 0, 0, 0.5], ["At", "8i", 0.2409, 0.2409, 0.3786]], "relaxed_in": "r²SCAN+rVV10", "starting_structure": "a guess, made by putting other elements into another crystal's structure, with its cell estimated from like compounds, by learned potentials and a fit to DFT's volumes"}, "ground_state": {"method": "r²SCAN+rVV10", "program": "dft", "energy_above_hull_meV_per_atom": 37, "magnetic_order": "none"}, "notes_on_the_results": {"notes": ["Three bands meet at the valence top, to within 5 meV."]}, "run_times": {"this_property": ["r²SCAN+rVV10 single point with band energies, 2 runs (8 atoms, 32 k-points): 39 s (bands at 27 k-points) and 59 s (bands at 49 k-points) on 4 vCPUs (Intel Xeon).", "r²SCAN+rVV10 single point with band energies, 4 runs (8 atoms, 32 k-points): from 26 s to 69 s (both of those: bands at 320 k-points) on 16 vCPUs, summing to 3.1 min.", "BoltzTraP2, band interpolation and Boltzmann transport (8 atoms, 5 bands, 375 irreducible k-points): 8 s on 4 vCPUs (AMD EPYC).", "Together these used 57 vCPU-minutes."]}}